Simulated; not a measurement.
{"formula": "ZnInGaO4", "space_group": "R3m", "property": "point defect", "of": {"defect": "Ir on In's site"}, "method": {"name": "HSE06 supercell at one k-point, with the atoms relaxed from where r²SCAN left them after a search in PBEsol, and corrected for its size, with r²SCAN's changes of energy in a larger supercell of 175 atoms", "program": "VASP 6.6.1, with our DFT code for the band gap and the permittivities, and pydefect 0.10.1 for the correction", "known_error": "Twelve levels of V to Ni in five semiconductors, none an oxide or halide, lay 0.2 eV too near the valence band on average and up to 0.75; those tests had no larger supercell, no relaxation in the hybrid and no 4d or 5d guest. This method failed a later check on impurities of many sorts, though it would have passed without the cases in Ge. It missed 11 of 52 measured levels, and we allowed at most a fifth. With each missed one put at a band edge, it was off by 17% of the gap on average, and a guess of mid-gap by 24%. That leaves out 54 more, which it hadn't settled or hadn't been run for. Of the 33 in hosts other than Ge it missed 2, and was off by 9%, against that guess's 24%."}, "notes": ["Charges from +4 to −2 were calculated, in a supercell of 63 atoms whose images lie 9.9 Å apart. There, at one mean-value k-point, away from Γ, VASP relaxed 36 defect structures with PBEsol, and then, with r²SCAN, the best at each charge that the defect held. A relaxation stops, often at its first step in the second functional, once it is predicted to gain under 4 meV more in the first or 8 meV in the second, and that gain is counted. One that runs out of steps may have up to 50 meV left. The size correction (after Kumagai and Oba) uses a static permittivity of 9.4 to 13.0 by axis.", "Where Ir has a partly filled d or f shell, its levels are less sure, since its starting structures and spins come from semilocal functionals, and a hybrid too can misplace such a shell.", "Each charge's spin was chosen at a k-point that splits degenerate levels, and in PBEsol unless another came close there, so a higher one may be the true one. An electron that might trap itself beside it wasn't sought. Only the nearest neighbours are listed, so longer bonds may be left out.", "Spin–orbit coupling is left out, though it is strong in the 5d shell of Ir, so any level or spin that involves that shell is less sure.", "The remaining notes are on the crystal's structure and ground state.", "The gap of an oxide of Zn, Cd, In or tetravalent Sn in r²SCAN is often half the real one."], "caution": "Some of these results are doubtful; see the notes after them.", "values": {"host_band_gap_eV": 3.03, "stable_charges": [2, 1, 0], "transition_levels": [{"charges": "+2/+1", "above_valence_band_eV": 0.7, "below_conduction_band_eV": 2.33}, {"charges": "+1/0", "above_valence_band_eV": 1.79, "below_conduction_band_eV": 1.24}], "capture_of_a_carrier": {"charge_before": 0, "captures": "hole", "zero_phonon_line_eV": 1.79, "relaxation_energy_eV": 0.7, "mean_phonon_energy_meV": 64, "huang_rhys_factor": 10.9, "classical_barrier_to_nonradiative_capture_eV": 0.42, "emission_peak_if_radiative_eV": 1.09, "emission_width_at_300_K_eV": 0.54}}, "structure": {"cell": {"a": 3.311, "c": 25.764}, "sites": [["Zn", "3a", 0, 0, 0], ["In", "3a", 0, 0, 0.2157], ["Ga", "3a", 0, 0, 0.4316], ["O", "3a", 0, 0, 0.0977], ["O", "3a", 0, 0, 0.3553], ["O", "3a", 0, 0, 0.5074], ["O", "3a", 0, 0, 0.9235]], "relaxed_in": "r²SCAN", "starting_structure": "a calculated one from the Materials Project"}, "ground_state": {"method": "r²SCAN", "program": "our DFT code", "energy_above_hull_meV_per_atom": 22, "magnetic_order": "none"}, "notes_on_the_results": {"notes": ["VASP then relaxed the perfect cell and six of the defect's structures in HSE06, on the same lattice. The perfect cell's atoms moved by up to 0.02 Å, which gained 0.02 eV, and the defect's structures were given the same moves beforehand. The valence-band top is the perfect cell's highest level, moved by r²SCAN's step from its k-point to the true top. The gap of 3.03 eV is HSE06's by our DFT code on r²SCAN's structure, plus the 0.02 eV by which relaxing widened it at the cell's k-point.", "With r²SCAN, VASP also relaxed the states that are stable or nearly so in a larger supercell, of 175 atoms whose images lie 12.8 Å apart, and corrected them likewise. That changed their energies by −0.09 eV at +3, −0.05 eV at +2, −0.02 eV at +1 and −0.03 eV at 0. HSE06 wasn't run in that cell, and its energies at those charges are given the same changes.", "As the Fermi level rises through the gap, the defect's charge goes from +2 to +1, then 0. (+2/+1) lies 0.70 eV above the valence-band top and 2.33 eV below the conduction-band bottom. (+1/0) lies 1.79 eV above the valence-band top and 1.24 eV below the conduction-band bottom. No negative state was found to be stable in the gap.", "Counting from the valence-band top, the study from r²SCAN's energies, in HSE06's gap of 3.01 eV on r²SCAN's structure, has (+3/+2) at 0.40 eV; (+2/+1) at 1.04 eV; (+1/0) at 1.94 eV.", "At a charge of 0, it has 6 O at 2.09 Å, where In had 6 O at 2.18 Å. At a charge of +1, with one unpaired electron and 78% of the atoms' spin on one Ir, it has 6 O at 2.01 to 2.07 Å, where In had 6 O at 2.18 Å. At a charge of +2, with two unpaired electrons and 70% of the atoms' spin on one Ir, it has 6 O at 1.97 to 2.00 Å, where In had 6 O at 2.18 Å.", "The defect's own relaxation in HSE06 gained 0.28 eV at +4, 0.08 eV at +3, 0.04 eV at +2, 0.02 eV at +1 and 0.01 eV at 0.", "At a charge of 0 the defect can capture a hole from the valence-band top, which frees 1.79 eV. The atoms then move, by 1.2 amu^½ Å in mass-weighted distance, and give 0.70 eV to phonons, so the emission peaks at 1.09 eV. Of that relaxation, 0.33 eV is the correction for the cell's size, mostly for the ions' polarisation beyond it. The motion and its forces are only those within the cell. By the forces that set off that motion, the phonons' mean energy is 64 meV, and so the Huang–Rhys factor is 11. That makes the band 0.50 eV wide at half its height in the cold, and 0.54 eV at 300 K. The two states' parabolas cross 0.42 eV up, which is the classical barrier to capture without light. Any error in HSE06's gap passes into these energies. Stiff modes rule the phonons' mean energy, so the Huang–Rhys factor is a lower bound. This isn't the light of a transition within Ir's own d or f shells, which wasn't calculated. In our one test, HSE06 put the emission of C in GaN 0.6 eV too low.", "HSE06 often makes so wide a gap too narrow, by a few tenths of an eV or, in the widest, by over 2 eV, so levels may lie further from one edge or both than is given, and one just inside the true gap may be missed.", "The functionals r²SCAN and HSE06 agree that this defect can turn positive (a donor level), but not on its charges: in r²SCAN it is stable at a charge of +3, +2, +1 and 0; in HSE06 at +2, +1 and 0. A level counts here however deep it is, and needn't dope the crystal. Of the levels that can be compared, (+2/+1) differs most: r²SCAN and HSE06 put it 35% and 23% of the way up their gaps, and differ by 12% of the gap. These results aren't independent: the hybrid starts from r²SCAN's structures and spins and tries no other charge, and r²SCAN takes HSE06's band edges. The defect wasn't calculated in DD-RSH-CAM.", "Across a series of dopants on In's site in this crystal, r²SCAN, HSE06 and DD-RSH-CAM only partly agree on the trend of the levels that all three give as values. Among 10 dopants, 23 pairs of those levels have the same charges and lie at least 5% of the gap apart in some functional, and all three put 18 of these pairs in the same order. That leaves out any level that one of them doesn't settle, on which they may agree less. On whether a dopant can turn positive, negative, both or neither anywhere in the gap, they agree for 10 of the 11 whose stable charges all three give."]}, "run_times": {"this_property": ["Our DFT code, r²SCAN single point (7 atoms, 121 k-points): 4 s on 4 vCPUs (AMD EPYC).", "Our DFT code, HSE06 single point with band energies (7 atoms, 121 k-points, bands at 3 k-points): 31 s on 16 vCPUs (AMD EPYC).", "Our DFT code, r²SCAN single point with band energies (7 atoms, 432 k-points, bands at 4 k-points): 5 s on 4 vCPUs (AMD EPYC).", "Our DFT code, r²SCAN DFPT Γ-point phonons, permittivity and Born charges with their ground state (7 atoms, 256 k-points, further k-points of its own for the field's response): 15 s on 16 vCPUs (AMD EPYC).", "pydefect, finite-size charge corrections, 48 runs: 2 to 4 s each on 4 vCPUs, summing to 2.0 min.", "Its runs, timed or not, include those on the perfect crystal, and the semilocal search for the defect's structures."]}}